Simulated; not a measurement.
{"formula": "Y3Ga4Si2", "space_group": "C2/m", "property": "plasma frequency and Fermi velocity", "method": {"name": "r²SCAN", "program": "The DFT code and BoltzTraP2 26.3.1", "known_error": "In our tests on 28 metals, its plasma frequencies missed the measured ones by 13% in the median and were mostly too high, most of all in the magnets Fe and FeSn, at 1.7 and 2.6 times the measured."}, "notes": ["BoltzTraP2 interpolated the bands from 897 irreducible k-points. The sums over the Fermi surface are at 300 K, without spin–orbit coupling. The plasma frequency is Drude's, unscreened. All electrons are taken to have one mean free path λ, which isn't calculated. Correlations that make electrons heavier are left out."], "structure": {"cell": {"a": 10.848, "b": 4.113, "c": 8.203, "beta": 100.95}, "sites": [["Y", "2a", 0, 0, 0], ["Y", "4i", 0.3326, 0, 0.3353], ["Ga", "4i", 0.0549, 0, 0.3869], ["Ga", "4i", 0.2746, 0, 0.9411], ["Si", "4i", 0.3897, 0, 0.7238]], "relaxed_in": "r²SCAN", "starting_structure": "a calculated one from the Alexandria database"}, "values": {"plasma_frequency_eV": 3.86, "rms_fermi_velocity_1e5_m_per_s": 6.89, "resistivity_times_mean_free_path_1e-16_ohm_m2": 23.7, "lowest_plasma_frequency_eV": 3.32, "highest_plasma_frequency_eV": 4.13, "resistivity_times_mean_free_path_along_best_axis_1e-16_ohm_m2": 21.3, "resistivity_times_mean_free_path_along_worst_axis_1e-16_ohm_m2": 30.0}, "ground_state": {"method": "r²SCAN", "program": "dft", "energy_above_hull_meV_per_atom": 2, "magnetic_order": "none"}, "notes_on_the_results": {"notes": ["The plasma frequency is 4.13 eV at 19° from [10−1], 4.09 along b and 3.32 at 3° from [101], with a root mean square of 3.86. On their own k-mesh, these sums have 0.24 states per eV and atom at the Fermi level.", "The resistivity times λ is 21.3 × 10⁻¹⁶ Ω m² along b, 21.5 at 20° from [10−1] and 30.0 at 4° from [101], with a harmonic mean of 23.7."]}, "run_times": {"this_property": ["r²SCAN single point with band energies, 5 runs (9 atoms, 240 k-points): from 8 s (bands at 128 k-points) to 21 s (bands at 897 k-points) on 16 vCPUs (AMD EPYC), summing to 73 s.", "BoltzTraP2, band interpolation and Boltzmann transport, 3 runs (9 atoms, 4 bands): from 5 s (128 irreducible k-points) to 9 s (897 irreducible k-points) on 4 vCPUs (AMD EPYC), summing to 20 s.", "Together these used 21 vCPU-minutes."]}}